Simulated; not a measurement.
{"formula": "LiCoScF6", "space_group": "P-31c", "property": "magnetic ground state among collinear orders", "method": {"name": "r²SCAN+U (U = 2.3 eV on Co)", "program": "dft", "known_error": "On oxides and halides with a U in our tests, it told rightly whether a magnet has a net moment or is an antiferromagnet in 158 of 184, missed measured ordered moments by 0.3 μB on average, and gave an order to 10 of 11 that really have none. Its competing phases and elements may have used any of our builds. Put on one zero, their energies agreed within 0.13 meV per atom in nine of ten, but about one magnetic run in fifty ended in another state."}, "notes": ["The moments are spins alone, and a site's is that within a sphere whose radius is about 0.4 of its atom's shortest bond.", "In our tests on five chlorides and bromides, the gap in r²SCAN with a U was up to 1.5 eV too narrow. We have tested no fluoride, whose gap may be several eV too narrow."], "caution": "Some of these results are doubtful; see the notes after them.", "structure": {"cell": {"a": 5.263, "c": 8.792}, "sites": [["Li", "2b", 0, 0, 0], ["Co", "2c", "1/3", "2/3", 0.25], ["Sc", "2d", "2/3", "1/3", 0.25], ["F", "12i", 0.0032, 0.3405, 0.63]], "relaxed_in": "r²SCAN+U (U = 2.3 eV on Co)", "starting_structure": "a calculated one from the Alexandria database"}, "values": {"magnetic_order": "ferromagnetic", "kind_of_order_is_decided_in_this_method": false, "net_moment_μB_per_formula_unit": 3.0, "magnetisation_T": 0.33, "site_moments_μB": {"Co": 2.65, "F": 0.03}, "list_of_orders": [{"order": "parallel spins", "energy_meV_per_magnetic_atom": 0}, {"order": "spins opposed in none of the Co–Co pairs at 5.26 Å and half at 5.34 Å", "energy_meV_per_magnetic_atom": 0.0}, {"order": "spins opposed in 2/3 of the Co–Co pairs at 5.26 Å and 1/3 at 5.34 Å", "energy_meV_per_magnetic_atom": 0.1}, {"order": "spins opposed in none of the Co–Co pairs at 5.26 Å and all at 5.34 Å", "energy_meV_per_magnetic_atom": 0.1}]}, "ground_state": {"method": "r²SCAN+U", "program": "dft", "energy_above_hull_meV_per_atom": 69}, "notes_on_the_results": {"notes": ["By their coarse meshes of k-points, the list's energies can be several meV off.", "The lowest orders that were compared lie within 1 meV per magnetic atom of each other, so in this method the crystal would order only below about 10 K, if at all, unless other pairs of spins couple more strongly.", "The magnetic order is undecided, since the lowest states are too close to rank with confidence. One of them has opposed spins and no net moment, and the values are for another.", "This is the lowest state found from seven collinear starts. The list's distances and energies, per Co, are from rougher runs with fewer k-points, on the structure relaxed from parallel spins. The list leaves out further states, from +0.1 up.", "The electrons with a U may settle in several states, and this is the lowest that a search found in this cell."]}}